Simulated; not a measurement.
{"formula": "Co2Ni4Rh3", "space_group": "P-1", "property": "Bader charges", "method": {"name": "r²SCAN, with Bader's analysis of the density", "program": "our DFT code", "known_error": "In our tests on over 100 crystals, our DFT code's and VASP's mean charges of an element differed by 0.01 e in the median, and by about 0.3 e at most, in perchlorates, where our DFT code's match a calculation with all the electrons."}, "notes": ["A Bader charge is not an oxidation state: in a salt it's usually smaller, and in an alloy it also counts how the atoms share the space.", "Our own script averages the atoms' charges, and gives any maximum of the density on a bond between two like atoms of a non-metal or metalloid to those atoms.", "Electrons between the atoms, as in an electride, count as an atom's unless the density has a maximum there.", "The remaining notes are on the crystal's structure and ground state.", "r²SCAN puts the magnetic metals Cr, Fe and Co too low in energy beside many of their compounds, so one that has been made can seem unstable, most of all where that element is among its competing phases.", "r²SCAN can give a metal moments that are too large, or that the real one lacks, and can choose the wrong order."], "caution": "The crystal's structure or ground state is in some doubt; see the notes after the results.", "values": {"mean_charges_e": {"Co": 0.31, "Ni": 0.09, "Rh": -0.32}, "mean_basin_volumes_Å3": {"Co": 10.4, "Ni": 10.7, "Rh": 14.5}}, "structure": {"cell": {"a": 4.448, "b": 6.652, "c": 7.883, "alpha": 72.7, "beta": 74.69, "gamma": 89.91}, "sites": [["Co", "2i", 0.1069, 0.3588, 0.1113], ["Co", "2i", 0.3362, 0.918, 0.6641], ["Ni", "2i", 0.0031, 0.5838, 0.3346], ["Ni", "2i", 0.2307, 0.978, 0.2194], ["Ni", "2i", 0.3293, 0.7502, 0.0034], ["Ni", "2i", 0.4398, 0.6914, 0.443], ["Rh", "2i", 0.1044, 0.1972, 0.4484], ["Rh", "2i", 0.2245, 0.1368, 0.8841], ["Rh", "2i", 0.4389, 0.5322, 0.7814]], "relaxed_in": "r²SCAN", "starting_structure": "a calculated one from the Alexandria database"}, "ground_state": {"method": "r²SCAN", "program": "our DFT code", "energy_above_hull_meV_per_atom": 21, "magnetic_order": "ferromagnetic"}, "notes_on_the_results": {"notes": ["The remaining notes are on the crystal's structure and ground state.", "The ground state leaves out spin–orbit coupling, which is strong on Rh, and can change or remove the moments, and with them the order and any gap."]}, "run_times": {"this_property": ["Our DFT code, r²SCAN single point with Bader charges (18 atoms, 432 k-points, spin-polarised): 7.4 min on 16 vCPUs (Intel Xeon)."]}}